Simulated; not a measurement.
{"formula": "NiAuZn6", "space_group": "C2/m", "property": "electric field gradients and quadrupole couplings", "method": {"name": "r²SCAN", "program": "our DFT code", "known_error": "These runs use's own PAW data, which differ from the ground state's."}, "notes": ["The gradients are for atoms at rest. Vzz is the tensor's principal value of largest size. A coupling is the size of eQVzz/h, for the isotope's tabulated quadrupole moment Q (Stone, IAEA, INDC(NDS)-0833, 2021). A site's number counts its element's sites in the structure's order.", "Spin–orbit coupling is left out, which can move the gradients at and beside Au. In our tests it moved some heavy elements' by next to nothing, and Bi's in Bi₂Se₃ by over half."], "caution": "Some of these results are doubtful; see the notes after them.", "structure": {"cell": {"a": 11.774, "b": 4.356, "c": 4.773, "beta": 113.08}, "sites": [["Ni", "2a", 0, 0, 0], ["Au", "2d", 0, 0.5, 0.5], ["Zn", "4i", 0.1306, 0, 0.7079], ["Zn", "4i", 0.2373, 0, 0.3218], ["Zn", "4i", 0.3802, 0, 0.9067]], "relaxed_in": "r²SCAN", "starting_structure": "a calculated one from the Alexandria database"}, "values": {"sites": {"Ni": {"Vzz_1e21_V_per_m2": 1.37, "asymmetry": 0.28, "isotope": "61Ni", "quadrupole_coupling_size_MHz": 5.36, "highest_NQR_line_MHz": 2.71}, "Au": {"Vzz_1e21_V_per_m2": 7.78, "asymmetry": 0.86, "Vzz_axis": "at 72° to its shortest bond (to Zn)", "isotope": "197Au", "quadrupole_coupling_size_MHz": 103, "highest_NQR_line_MHz": 57.4}, "Zn1": {"Vzz_1e21_V_per_m2": 3.67, "asymmetry": 1.0, "isotope": "67Zn", "quadrupole_coupling_size_MHz": 10.8, "highest_NQR_line_MHz": 2.87}, "Zn2": {"Vzz_1e21_V_per_m2": 2.59, "asymmetry": 0.78, "isotope": "67Zn", "quadrupole_coupling_size_MHz": 7.63, "highest_NQR_line_MHz": 2.09}, "Zn3": {"Vzz_1e21_V_per_m2": 4.53, "asymmetry": 0.12, "isotope": "67Zn", "quadrupole_coupling_size_MHz": 13.4, "highest_NQR_line_MHz": 4.0}}}, "ground_state": {"method": "r²SCAN", "program": "our DFT code", "energy_above_hull_meV_per_atom": 88, "magnetic_order": "none"}, "notes_on_the_results": {"notes": ["By Löwdin's projections in our DFT code, Au's d orbitals hold 9.77 electrons, and dxy + dx²−y² − (dxz + dyz)/2 − dz² is −0.01, with z along the axis of Vzz. These counts move charge from anions to cations, so they compare only between sites with like neighbours, and to about 0.03 electron. A positive imbalance makes Vzz more positive, but uneven p orbitals, which aren't counted, often outweigh it.", "The gradient at Au is less sure than the known error says. Those of linear gold(I) were 11 to 38% too small, and those of square-planar gold(III) up to 1.9 mm/s off, most of all where the measured one is near zero.", "The gradient at Ni is less sure than the known error says. In our repeats of gradients over 0.3 × 10²¹ V/m² that passed our other checks, our DFT code's and VASP's sizes differed by over a quarter at 17 of 48 sites of Ni, against 4% of the sites of most other elements.", "At Ni, Zn1, Zn2 and Zn3, a coarser mesh of k-points may change the gradient by up to a quarter, or by 0.04 × 10²¹ V/m² where it is small.", "Where the asymmetry is near 1, Vzz's sign and axis say little."]}, "run_times": {"this_property": ["Our DFT code, r²SCAN single point with electric field gradients (8 atoms, 3,840 k-points): 62 s on 16 vCPUs (Intel Xeon).", "Our DFT code, r²SCAN single point with electric field gradients on a coarser k-mesh as a check (8 atoms, 1,620 k-points): 32 s on 4 vCPUs (Intel Xeon).", "Our DFT code, r²SCAN single point (8 atoms, 864 k-points): 18 s on 16 vCPUs (Intel Xeon).", "Together these used 23 vCPU-minutes."]}}